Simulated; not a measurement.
{"formula": "BaSr10Ca2", "space_group": "Fmmm", "property": "magnetic ground state among collinear orders", "method": {"name": "r²SCAN", "program": "dft", "known_error": "On metals with no moment on V to Ni or in an f shell in our tests, it told rightly whether a magnet has a net moment or is an antiferromagnet in 4 of 7, gave moments to 7 of 18 that have no magnetic order, and made weak magnets' moments several times too large. Its competing phases and elements may have used any of our builds. Put on one zero, their energies agreed within 0.13 meV per atom in nine of ten, but about one magnetic run in fifty ended in another state."}, "notes": ["The moments are spins alone, and a site's is that within a sphere whose radius is about 0.4 of its atom's shortest bond."], "caution": "Some of these results are doubtful; see the notes after them.", "values": {"magnetic_order": "antiferromagnetic", "kind_of_order_is_decided_in_this_method": true, "net_moment_μB_per_formula_unit": 0.0}, "structure": {"cell": {"a": 7.755, "b": 19.713, "c": 19.748}, "sites": [["Ba", "4a", 0, 0, 0], ["Sr", "8e", 0.25, 0.25, 0], ["Sr", "16m", 0, 0.1047, 0.3917], ["Sr", "16m", 0, 0.1746, 0.1797], ["Ca", "8d", 0.25, 0, 0.25]], "relaxed_in": "r²SCAN", "starting_structure": "a calculated one from the Alexandria database"}, "ground_state": {"method": "r²SCAN", "program": "dft", "energy_above_hull_meV_per_atom": 62}, "notes_on_the_results": {"notes": ["By their coarse meshes of k-points, the list's energies can be several meV off.", "Spins are parallel out to 7.76 Å, and opposed in all of the Ba–Ba pairs at 10.59 Å and in all at 10.61 Å. The spins form alternating (011) layers, 7.0 Å apart. DFT often gives a metal weak moments that the real one lacks, so this one's may not be real.", "This is the lowest state found from six collinear starts. The list's distances and energies, per Ba, are from rougher runs with fewer k-points, on the structure relaxed from parallel spins. With the full k-points, this state lies 272 meV per Ba below parallel spins. Most of the moment lies outside the spheres of the atoms that count as magnetic, so these energies aren't couplings between those atoms' spins. Relaxing the crystal in its magnetic order failed or led to another order, so its structure is not its own minimum. The list leaves out the state without moments, which lies at +75."]}}